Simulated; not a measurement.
{"formula": "GaS", "space_group": "P-6m2", "property": "effective masses", "method": {"name": "r²SCAN+rVV10 without spin–orbit coupling or phonons, as the bare bands' conductivity masses, averaged over each edge's carriers at 300 K", "program": "The DFT code and BoltzTraP2 26.3.1", "known_error": "In our tests against HSE06 with spin–orbit coupling, r²SCAN's mean masses were 8% off for the electrons of 12 semiconductors and 13% off for the holes of nine, which were mostly too light."}, "notes": ["A carrier's mass is the harmonic mean over directions.", "The distance to the next band is the least at one k-point, among the states within 0.1 eV of the edge.", "Coordinates of k are in the reciprocal axes of the conventional cell.", "The remaining notes are on the crystal's structure and ground state.", "The gap in r²SCAN+rVV10 is typically 20 to 30% too narrow, by our tests."], "structure": {"cell": {"a": 3.58, "c": 15.522}, "sites": [["Ga", "2g", 0, 0, 0.0785], ["Ga", "2h", "1/3", "2/3", 0.4215], ["S", "2g", 0, 0, 0.3525], ["S", "2i", "2/3", "1/3", 0.1475]], "relaxed_in": "r²SCAN+rVV10", "starting_structure": "a calculated one from the Alexandria database"}, "values": {"electron_mass_mₑ": 0.59, "electron_masses_by_direction_mₑ": {"in the ab plane": 0.47, "along c": 1.2}, "electron_density_of_states_mass_mₑ": 2.6, "effective_density_of_conduction_states_at_300_K_per_cm3": 1.1e+20, "conduction_bottom_at": "near k = (0.5, 0, 0.33)", "distance_to_the_next_conduction_band_eV": 0.0, "hole_mass_mₑ": 0.53, "hole_masses_by_direction_mₑ": {"in the ab plane": 2.5, "along c": 0.21}, "hole_density_of_states_mass_mₑ": 1.1, "effective_density_of_valence_states_at_300_K_per_cm3": 3e+19, "valence_top_at": "Γ", "distance_to_the_next_valence_band_eV": 1.04}, "ground_state": {"method": "r²SCAN+rVV10", "program": "dft", "energy_above_hull_meV_per_atom": 0, "magnetic_order": "none"}, "run_times": {"this_property": ["r²SCAN+rVV10 single point with band energies, 2 runs (8 atoms, 98 k-points): 7 s (bands at 1 k-point) and 11 s (bands at 38 k-points) on 4 vCPUs (AMD EPYC).", "r²SCAN+rVV10 single point with band energies, 5 runs (8 atoms, 98 k-points): from 7 s (bands at 242 k-points) to 14 s (bands at 320 k-points) on 16 vCPUs (AMD EPYC), summing to 50 s.", "BoltzTraP2, band interpolation and Boltzmann transport (8 atoms, 4 bands, 562 irreducible k-points): 46 s on 4 vCPUs (AMD EPYC).", "Together these used 18 vCPU-minutes."]}}